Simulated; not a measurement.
{"formula": "LiSrNpO5", "space_group": "C2/c", "property": "effective masses", "method": {"name": "r²SCAN without spin–orbit coupling or phonons, as the bare bands' conductivity masses, averaged over each edge's carriers at 300 K", "program": "The DFT code and BoltzTraP2 26.3.1"}, "notes": ["A carrier's mass is the harmonic mean over directions.", "The distance to the next band is the least at one k-point, among the states within 0.1 eV of the edge.", "Values are capped at 50 mₑ. A heavier mass is only rough, and the interpolation's noise can make it far too light.", "In reality an actinide's 5f bands are much changed by spin–orbit coupling and by correlation, which are left out, so the figures for any edge that is made of them are only a rough guide.", "Coordinates of k are in the reciprocal axes of the conventional cell.", "The remaining notes are on the crystal's structure and ground state.", "Where empty 5f levels set the gap, that in r²SCAN can be far narrower than a hybrid functional's, and we haven't tested it against measurement.", "With spin–orbit coupling a gap in r²SCAN is usually too narrow, so it needn't be nearer the real one than the gap without."], "caution": "Some of these results are doubtful; see the notes after them.", "values": {"electron_mass_mₑ": "over 50", "electron_masses_by_direction_mₑ": {"along [101]": "over 50", "at 9° from [10−1]": "over 50", "along b": "over 50"}, "electron_density_of_states_mass_mₑ": 48, "effective_density_of_conduction_states_at_300_K_per_cm3": 8.3e+21, "conduction_bottom_at": "zone-boundary point k = (0.5, 0.5, −0.5)", "distance_to_the_next_conduction_band_eV": 0.0, "hole_mass_mₑ": 2.4, "hole_masses_by_direction_mₑ": {"at 11° from [10−1]": 1.5, "along b": 2.4, "at 2° from [101]": 5.6}, "hole_density_of_states_mass_mₑ": 2.6, "effective_density_of_valence_states_at_300_K_per_cm3": 1.1e+20, "valence_top_at": "zone-boundary point k = (0, 1, 0)", "distance_to_the_next_valence_band_eV": 0.2}, "structure": {"cell": {"a": 7.002, "b": 9.461, "c": 8.068, "beta": 116.14}, "sites": [["Li", "4e", 0, 0.0579, 0.25], ["Sr", "4e", 0, 0.4204, 0.25], ["Np", "4c", 0.25, 0.25, 0], ["O", "4e", 0, 0.677, 0.25], ["O", "8f", 0.0483, 0.2001, 0.0918], ["O", "8f", 0.2479, 0.4444, 0.0898]], "relaxed_in": "r²SCAN", "starting_structure": "a calculated one from the Alexandria database"}, "ground_state": {"method": "r²SCAN", "program": "dft", "energy_above_hull_meV_per_atom": 44, "magnetic_order": "none"}, "notes_on_the_results": {"notes": ["The conduction band comes within 0.02 eV of its bottom at the zone-boundary point k = (0, 1, 0) too.", "Electrons, whose edge lies at the zone-boundary point k = (0.5, 0.5, −0.5): 97 mₑ along [101], 3000 at 9° from [10−1] and 8500 along b, with a harmonic mean of 280. Their band comes within 0.02 eV of that edge at the zone-boundary point k = (0, 1, 0), where the gap counts as direct. Their density-of-states mass, with all bands and valleys, is 47.9 mₑ. At the edge's own wavevector, the next band lies 0.03 eV higher. Among the states within 0.1 eV of the edge, that vertical distance falls to zero.", "The gap of these bands, 1.26 eV, is well under HSE06's with spin–orbit coupling, 2.69, so their edges may be other states than the real ones, or have other shapes."], "on_the_method": {"known_error": "We have no test on bands as narrow as its electrons', whose masses depend strongly on the functional, and whose real carriers often hop as small polarons."}}, "run_times": {"this_property": ["r²SCAN single point with band energies, 5 runs (16 atoms, 45 k-points): from 11 s (bands at 86 k-points) to 34 s (bands at 320 k-points) on 16 vCPUs (Intel Xeon), summing to 1.8 min.", "BoltzTraP2, band interpolation and Boltzmann transport (16 atoms, 6 bands, 375 irreducible k-points): 6 s on 4 vCPUs (AMD EPYC).", "Together these used 29 vCPU-minutes."]}}